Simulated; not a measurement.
{"formula": "KBaHg6", "space_group": "P-6m2", "property": "orbital make-up of the electronic states", "method": {"name": "r²SCAN, with Löwdin's projections of the states", "program": "our DFT code", "known_error": "In our tests on 61 crystals, our DFT code and VASP agreed within 0.05 eV on a centre and 1 point on a share nine times in ten, but another choice of orbitals often changes a share by 10 to 60% of itself, and typically moves a centre by 0.1 eV, or by 0.3 for an early metal's d and 0.7 for a metal's p."}, "notes": ["Our DFT code projects the states on free atoms' orbitals, made orthogonal by Löwdin's method, and our own script averages over energy, so counts and shares are approximate.", "A shell's centre is the mean energy of the middle 80% of its filled states, over all its element's atoms, and its marks are the means around their 10% and 90% points. Its count includes its share of the bonds, so a formally empty shell has one too.", "Energies are from the Fermi level, and states are counted down to −17 eV. A shell may have gaps between its marks, so its centre is a mean and needn't be a level. Weight in a distant band can pull a mark far out, and the centre too.", "Densities of states are of both spins, and are converged to about 5%, except beside narrow peaks and in dips. Those at the Fermi level are averaged over about 0.1 eV, so beside a steep edge they take in its tail.", "The empty d shell of K isn't projected on, though those of Ca, Sr and Ba are. So the other atoms' figures take in part of that weight, and can read up to about a fifth higher than they would beside one of those three.", "The empty d shell of Ba is projected on for the shares, and not for the counts.", "The d shell of Ba is wide enough to take in part of the neighbours' states, so its weight at the Fermi level can be too high.", "These states are calculated without spin–orbit coupling, which would split Ba 5p and Hg 5d."], "caution": "Some of these results are doubtful; see the notes after them.", "values": {"filled_shells": {"K 3p": {"electrons_per_atom": 6.0, "centre_eV": -15.15, "lower_mark_eV": -15.2, "upper_mark_eV": -15.1}, "Ba 5p": {"electrons_per_atom": 6.0, "centre_eV": -14.43, "lower_mark_eV": -14.5, "upper_mark_eV": -14.4}, "Hg 5d": {"electrons_per_atom": 10.0, "centre_eV": -7.54, "lower_mark_eV": -8.1, "upper_mark_eV": -7.0}}, "states_at_the_fermi_level_per_eV_per_atom": 0.51, "mean_states_per_eV_per_atom_in_ranges_from_the_fermi_level": {"−1.5 to 0 eV": 0.25, "−0.3 to 0 eV": 0.5, "0 to 0.3 eV": 0.56, "0 to 1.5 eV": 0.57}, "shares_at_the_fermi_level_percent": {"Ba 5d": 25, "Hg 5d": 1, "the rest": 74}, "states_at_the_fermi_level_per_eV_per_atom_of_its_element": {"Ba 5d": 1.01, "Hg 5d": 0.006}}, "structure": {"cell": {"a": 7.228, "c": 5.311}, "sites": [["K", "1a", 0, 0, 0], ["Ba", "1d", "1/3", "2/3", 0.5], ["Hg", "3j", 0.5182, 0.4818, 0], ["Hg", "3k", 0.8183, 0.1817, 0.5]], "relaxed_in": "r²SCAN", "starting_structure": "a calculated one from the Open Quantum Materials Database"}, "ground_state": {"method": "r²SCAN", "program": "our DFT code", "energy_above_hull_meV_per_atom": 17, "magnetic_order": "none"}, "notes_on_the_results": {"notes": ["Within 1.5 eV of the Fermi level the density of states, per eV and atom and averaged over about 0.1 eV, is highest (0.64) at +0.30 eV. Within 1.5 eV of the Fermi level it is lowest (0.006) at the lower end of that range.", "The rest of the states lies in shells that aren't named, such as most elements' outer s, or in no orbital, as between the atoms. At the Fermi level it is so large that the named shells are a poor description. Most metals' empty p shells aren't projected on, so their neighbours' counts and shares take in part of that weight."]}, "run_times": {"this_property": ["Our DFT code, r²SCAN single point with density of states, 2 runs (8 atoms, 252 k-points, 1,573-point k-mesh for the density of states): 36 to 37 s each on 16 vCPUs (Intel Xeon).", "Of these, the runs added for the analysis of the shells (methods run: r²SCAN) used 9.6 vCPU-minutes.", "Of these, the runs added for the analysis of the Fermi level (methods run: r²SCAN) used 9.9 vCPU-minutes.", "A calculation may also rest on runs that weren't added for it."]}}